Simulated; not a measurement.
{"formula": "KPbCuCl6", "space_group": "C2", "property": "magnetic ground state among collinear orders", "method": {"name": "r²SCAN+rVV10", "program": "dft", "known_error": "On insulators without a U in our tests, it told rightly whether a magnet has a net moment or is an antiferromagnet in 124 of 135, missed measured ordered moments by 0.4 μB on average, and gave an order to 9 of 22 that really have none. Its competing phases and elements may have used any of our builds. Put on one zero, their energies agreed within 0.13 meV per atom in nine of ten, but about one magnetic run in fifty ended in another state."}, "notes": ["The moments are spins alone, and a site's is that within a sphere whose radius is about 0.4 of its atom's shortest bond.", "A label such as Cl1 counts that element's sites, in the structure's order.", "The values with spin–orbit coupling rest on a further run, with no atom moved and the spins started along c. All the others leave it out.", "r²SCAN binds monovalent Cu in halides too weakly against divalent Cu and the metal, by 0.3 to 0.5 eV for each Cu atom in our tests against measurement. So it makes the real CuCl, CuBr and CuI unstable, and halides with less Cu too stable.", "Without a U, the gap in r²SCAN+rVV10 of a compound with moments on an open d shell can be several times too narrow."], "caution": "Some of these results are doubtful; see the notes after them.", "values": {"magnetic_order": "antiferromagnetic", "kind_of_order_is_decided_in_this_method": true, "net_moment_μB_per_formula_unit": 0.0, "site_moments_μB": {"Pb": [0.17, -0.17], "Cu": [0.6, -0.6], "Cl1": [0.17, -0.17], "Cl2": [0.14, -0.14], "Cl3": [0.16, -0.16]}, "with_spin_orbit": {"sizes_of_spin_moments_μB": {"Pb": 0.17, "Cu": 0.6, "Cl": 0.15}}, "without_it_on_the_same_k_points": {"sizes_of_spin_moments_μB": {"Pb": 0.17, "Cu": 0.6, "Cl": 0.15}}, "list_of_orders": [{"order": "the ground state's order (spins opposed in none of the Cu–Cu pairs at 6.52 Å and all at 6.64 Å)", "energy_meV_per_magnetic_atom": -8.0}, {"order": "parallel spins on Cu", "energy_meV_per_magnetic_atom": 0}, {"order": "spins opposed in half of the Cu–Cu pairs at 6.52 Å and all at 6.64 Å", "energy_meV_per_magnetic_atom": 1.4}, {"order": "spins opposed in half of the Cu–Cu pairs at 6.52 Å and none at 6.64 Å", "energy_meV_per_magnetic_atom": 1.8}, {"order": "spins opposed in all of the Cu–Cu pairs at 6.52 Å and none at 6.64 Å", "energy_meV_per_magnetic_atom": 2.6}]}, "structure": {"cell": {"a": 7.081, "b": 10.943, "c": 6.639, "beta": 96.18}, "sites": [["K", "2a", 0, 0, 0], ["Pb", "2b", 0, 0.3398, 0.5], ["Cu", "2b", 0, 0.6897, 0.5], ["Cl", "4c", 0.1271, 0.5434, 0.7207], ["Cl", "4c", 0.1715, 0.8356, 0.6891], ["Cl", "4c", 0.2, 0.2022, 0.7656]], "relaxed_in": "r²SCAN+rVV10", "starting_structure": "a calculated one from the Alexandria database"}, "ground_state": {"method": "r²SCAN+rVV10", "program": "dft", "energy_above_hull_meV_per_atom": 94}, "notes_on_the_results": {"notes": ["By their coarse meshes of k-points, the list's energies can be several meV off.", "Spins are parallel out to 6.52 Å, and opposed in all of the Cu–Cu pairs at 6.64 Å and in none at 7.08 Å. The spins form alternating (001) layers, 6.6 Å apart. With its spins parallel, the net moment is 2.00 μB per formula unit, which counts the spin outside the spheres too.", "This is the lowest state found from seven collinear starts. The list's distances and energies, per Cu, are from rougher runs with fewer k-points, on the structure relaxed from parallel spins. With the full k-points, and relaxed only where that promised a gain, this state lies 7.9 meV per Cu below parallel spins. Relaxing this order promised next to no gain, so its structure is the one to which the parallel start relaxed. The list leaves out further states, from +9.6 up. In the list, the state at 0 is a metal."]}}